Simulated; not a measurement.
{"formula": "BaAu2F8", "space_group": "I422", "property": "lattice thermal conductivity", "of": {"temperature_K": 600}, "method": {"name": "the phonons' Boltzmann equation with three-phonon, four-phonon and isotope scattering, and wave-like tunnelling between branches, on forces from r²SCAN", "program": "The DFT code, phono3py 4.13 and FourPhonon 1.3, with our own scripts for the force constants", "known_error": "In our tests near 300 K, some in PBEsol, crystals that were too anharmonic for this method or had imaginary modes came out at 0.3 to 4 times the measured value."}, "notes": ["The crystal is taken as perfectly ordered, and any mixing of its elements on one kind of site, as in a solid solution, would usually lower the conductivity, and greatly if their masses differ widely.", "Wavevectors q are in the reciprocal axes of the conventional cell.", "The values leave out spin–orbit coupling.", "The remaining notes are on the crystal's structure and ground state.", "In our tests on compounds of Rh, Ir, Pd, Pt or Au with oxygen or a halogen, the gap in r²SCAN was typically 30 to 50% narrower than HSE06's, which may itself be too wide.", "With spin–orbit coupling a gap in r²SCAN is usually too narrow, so it needn't be nearer the real one than the gap without."], "caution": "Some of these results are doubtful; see the notes after them.", "structure": {"cell": {"a": 5.823, "c": 11.927}, "sites": [["Ba", "2a", 0, 0, 0], ["Au", "4d", 0, 0.5, 0.25], ["F", "16k", 0.163, 0.3303, 0.8643]], "relaxed_in": "r²SCAN", "starting_structure": "a calculated one from the Alexandria database"}, "values": {"conductivity_W_per_m_K": null}, "ground_state": {"method": "r²SCAN", "program": "dft", "energy_above_hull_meV_per_atom": 23, "magnetic_order": "none"}, "notes_on_the_results": {"notes": ["The conductivity isn't settled, since at 600 K the calculated widths of its phonons are on average 30.5% of their frequencies, counting none as over 100%, and we trust this perturbation theory only up to 8%. Without four-phonon scattering, whose calculated rates are unsure once they are so high, the mean width would be 5.4%. The fitted force constants give no imaginary phonon.", "The solution itself came to 0.62 W/(m K), as a mean over directions. That and the figures below may be far off, and count as no values. In our tests, crystals that were too anharmonic mostly came out at 0.4 to 0.9 times their measured conductivities, but CuI at 4 times. The force constants were fitted to the forces in 126 randomly displaced supercells, with Born charges found by perturbation theory with r²SCAN.", "By direction, the solution came to 0.50 W/(m K) in the plane of a and b, and 0.87 along c.", "The heat capacity is 2.15 MJ/(m³ K). In displacements as large as classical thermal motion's, the cubic forces are 26% of the harmonic ones. The strongest bonds set that figure, which says little of a loosely held atom. Over all the modes, most of which carry little heat, the phonons' widths are on average 30.5% of their frequencies, and would be 5.4% without four-phonon scattering. Four-phonon collisions make 52% of the scattering of those that carry the heat.", "Half of the heat is carried by phonons below 23 cm⁻¹, and nine tenths below 144, in a spectrum that reaches 632 and whose widest gap runs from 266 to 544. Half is carried by free paths of over 2.7 nm, in modes that hold 0.71% of the heat capacity. Half is carried by phonons that are faster than 1.3 km/s, and half by those that live longer than 2.0 ps. These medians follow whichever modes still carry the heat, so more scattering can raise them.", "By frequency, in steps of 25 cm⁻¹ from zero, the shares of the heat are 56, 25, 1, 4, 2, 1, 2, 1, 1 and 2%, with 4% above 250. By branch, counted from the lowest at each wavevector, the first 6 carry 32, 25, 24, 1, 0 and 0%, and the other 27 together 18%.", "These are the 8 modes with the largest shares of the heat on this mesh of 810 wavevectors, each with its number of equivalent wavevectors, its frequency, speed and lifetime, and their joint share: branch 3 at q = (0, 0, 1/5), ×2, 17 cm⁻¹, 2.9 km/s, 15 ps, 7.3%; branch 3 at q = (1/9, 0, 0), ×4, 15 cm⁻¹, 2.2 km/s, 6.8 ps, 4.8%; branch 3 at q = (1/9, 0, 1/5), ×8, 23 cm⁻¹, 2.5 km/s, 3.0 ps, 4.3%; branch 2 at q = (0, 0, 1/5), ×2, 8 cm⁻¹, 1.4 km/s, 26 ps, 3.2%; branch 1 at q = (1/9, 0, 0), ×4, 9 cm⁻¹, 1.4 km/s, 9.3 ps, 2.8%; branch 1 at q = (1/9, 1/9, 1/5), ×8, 12 cm⁻¹, 1.3 km/s, 6.7 ps, 2.4%; branch 3 at q = (1/9, 1/9, 1/5), ×8, 28 cm⁻¹, 2.3 km/s, 2.0 ps, 2.2%; branch 1 at q = (1/9, 0, 1/5), ×8, 10 cm⁻¹, 1.2 km/s, 7.0 ps, 2.2%. The modes nearest Γ also stand for the longer waves that the mesh misses, so their shares, and those of the lowest frequencies, depend on the mesh. The four-phonon rates are sampled at random, so the lifetime and share of a mode that is scattered mostly that way can be far off.", "It would be 49% higher without four-phonon scattering, the same with one isotope of each element, and the same by relaxation times. Tunnelling between modes gives 78% of it, or 0.49 W/(m K), which is left out of the shares of the heat above. Our own correction for the longest sound waves, which phono3py's mesh samples poorly, gives 3% of the conductivity. In grains of 100 nm, whose walls scatter every phonon, it is 0.61 W/(m K), or 98% as much. That includes 0.49 W/(m K) of tunnelling, which was calculated again with the walls' scattering added to the modes' widths. Of the heat in those grains, tunnelling aside, half is carried below 24 cm⁻¹ and nine tenths below 155, and the lowest three branches carry 79%. With tunnelling, the conductivity within such a grain is 0.49 W/(m K) along a, 0.49 along b and 0.85 along c. Tunnelling isn't calculated again for the mean values without four-phonon scattering and with one isotope of each element, but is held at 0.49 W/(m K).", "By the fitted force constants, the lowest optical mode at Γ is 38 cm⁻¹, moving the atoms mostly along c, with 63% of its kinetic energy on Au and 37% on F; and the lowest mode of the waves that double the cell, at q = (1/2, 0, 1/2), is 26 cm⁻¹, with 57% of its kinetic energy on Au, 23% on F and 20% on Ba. Under 40 cm⁻¹ the fit can be off by tens of cm⁻¹, and can hide a weak instability. A mode can be low because its atoms are heavy, so these shares needn't show which atom is held most loosely.", "At 600 K its phonons are strongly damped. Heat then also shifts their frequencies, which is left out, and can change the value by a third or more.", "A separate calculation of its harmonic spectrum, by frozen waves, found no imaginary mode at its own wavevectors.", "The remaining notes are on the crystal's structure and ground state.", "The crystal lies 23 meV per atom above another structure of this formula, a measured one (COD 1510360) in space group I-4."]}, "run_times": {"this_property": ["Drawing of randomly displaced supercells: 2 s on 4 vCPUs (Intel Xeon).", "r²SCAN single point, 62 runs: from 7 s (44 atoms, 2×2×2 k-mesh) to 28 s (55 atoms, 9 k-points) on 16 vCPUs, summing to 13 min.", "r²SCAN single point, 68 runs: from 7 s (33 atoms, 4 k-points) to 43 s (33 atoms, 12 k-points) on 4 vCPUs, summing to 24 min.", "r²SCAN DFPT permittivity and Born charges with their ground state (11 atoms, 75 k-points, further k-points of its own for the field's response): 9 s on 16 vCPUs (Intel Xeon).", "phono3py and FourPhonon, phonon Boltzmann transport with three-phonon scattering and randomly sampled four-phonon processes, after a fit of force constants to given forces (11 atoms, 810 three-phonon q-points): 3.0 min on 16 vCPUs (AMD EPYC).", "Together these used 6.0 vCPU-hours."]}}